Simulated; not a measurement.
{"film": "amorphous InGaZnO₄ of low density (5.24 g/cm³)", "defect": "a proton", "series": "Protons in whole cells of amorphous In–Ga–Zn oxides, from film to film", "method": "Plane-wave PAW DFT in our DFT code, at the one k-point (¼, ¼, ¼) and at the film's own fixed lattice. r²SCAN found the structures, with the middle of a smooth cutoff at 330 eV in the searches and then at 540 eV. HSE06, DD-PBE0 and HISS are single points at those structures, at 510 eV. DD-PBE0 has 1/ε∞ = 0.307 of exact exchange, by the film's calculated ε∞, and HISS is a double range-separated hybrid. An even number of electrons was relaxed without spin, and then tested for a lower magnetic state in r²SCAN, but not in the hybrids. \"HSE06, relaxed\" has each structure converged again in HSE06. The search alone was at the k-point (½, ½, ½). A site is named by the metals about its O in the perfect film. The proton was relaxed from three starts on every O, and from more on the lower ones, with no anneal of the film. The hydride was relaxed in holes throughout the cell, and again about the lowest. A minimum or a hop wasn't kept if its atoms that move over 0.5 Å are 20 or more, and form a chain across the cell, and so join their own images. A glass can relax for good when it's disturbed. So at low or limiting minima the defect was undone and the film relaxed, and any gain of over 0.05 eV was added back there, and at each minimum that is nearer to that film than to the first. That test can miss a gain, so a low site may still owe some of its depth to one. It can also find a gain that a form hadn't taken, which puts that form too high. At −1, H was also searched throughout the cell as a hydroxyl beside two electrons that metals trap, mostly by drawing two metals together as the O between them made way. That search was at (¼, ¼, ¼), and passed over any form whose undoing left the glass itself lower. Each such form has its own correction for images. It had no hops, so how fast it arises is unknown. Hops between those minima were then tried in rounds, the likeliest to carry the flow first, by nudged elastic bands or from guessed saddles, and each saddle was converged and relaxed down both sides. It gets the lesser of their gains, and lies no lower than either. A converged elastic band also joins its own ends, at its top, and a low one that failed to was run longer, with twice the images. A band can step over a narrow saddle or a gain, or pass through a minimum or a hop that spans the cell, and so may join its ends too low. The search paired only minima whose O lie within 3.5 Å in the perfect film, and tried at most two hops between two O. But the film can shift two O together, so a last stage also allowed pairs whose O lie further apart, and any hop that was guessed to be low. It tried those that were likely to lower the way across, in up to six rounds. The long-range barrier is the top of the lowest way that was found from a site to its own periodic image, over the cell's lowest site, without the zero-point energy. The diffusivity D is that of one defect in equilibrium on the whole periodic network, as the mean of three axes. The search aims at the lowest way in any direction, so D is often that of one channel, which repeats from cell to cell. Rates are from harmonic transition-state theory with quantum modes and no thermal expansion, times Skodje and Truhlar's tunnelling factor for a parabolic barrier. A prefactor is one saddle's rate divided by exp(−barrier/kT), so it includes the zero-point energy, which the barrier leaves out. Every method's rate has r²SCAN's prefactor, in which any other mode within 15 cm⁻¹ of zero counts as 15. The modes are the whole cell's, at the search's settings. A site's share of the time includes its vibrations' free energy, and a rate from the lowest site counts only for that site's share. Only the sites and saddles that matter most were converged at 540 eV, and have their own hybrids and modes. The rest keep the search's energies, moved as those moved on average, though a hybrid can reorder them by a few tenths of an eV. A linear fit of ours, of the hybrids' energies to interatomic distances, then picked any further minima of charge +1 that a hybrid might put under the lowest, and up to three of those were converged too. One was passed over if it lay in another relaxed film, or if its own or a neighbour's undoing showed a gain in r²SCAN, or by that fit one of over half its depth in a hybrid. No value is the fit's. It also picked saddles to converge, where their assumed heights made a hybrid's way across seem too low or too high. A step's free energy is never taken as lower than that of either end. Where unconverged minima more than halved D in that way, the weightiest were converged too. A missed hop would make D too low, and a missed deeper site too high. A real film also has rarer and deeper sites than one cell, and other defects that trap, so fewer defects should move more slowly there. A formation energy has the Fermi level at the same method's conduction edge, with the atoms at rest, counts O from ½O₂ and H from ½H₂, and has Kumagai and Oba's correction for a charge's images, as the mean over the cell's converged structures at that charge. The level is the Fermi level at which the lowest forms that were found at the two charges tie, wherever they lie in the cell. It's counted from that edge, so one in the gap is negative. D at the edge is for the Fermi level at the conduction edge, if the proton freely becomes the cell's lowest hydride or, where that was searched, its lowest hydroxyl beside two trapped electrons, which are assumed not to move. It counts H's own three modes in each. A hydride can in fact hop, which may raise it by several decades where the (+1/−1) level is in the gap, while a lower form at −1 would lower it. In, Ga and Zn count as bonded to O within 2.65, 2.35 and 2.5 Å, and to H within 2.45, 2.2 and 2.25. A bond to O is broken or made if it passes that by 0.15 Å on both sides.", "film's_making": "The film is modelled by 8 cubic, periodic and stoichiometric cells of 168 atoms, with no surface and no hydrogen of their own. A learned potential cooled each from a melt, at 10 K/ps from 1,900 to 700 K, in a swollen box that it then released, which left it less dense, with wider voids. r²SCAN relaxed the cells to zero pressure, though a cube keeps a shear stress of about 1 GPa, and aged them: it put a vacancy (neutral, and +2) or a proton at each O, or a hydride beside each metal atom, relaxed, undid that and relaxed again, and kept any form that was over 0.04 eV lower with no O–O or metal–metal bond. A wider search can still find lower ones. A sputtered or ALD film isn't made so, and its structure may differ.", "known_errors": "In six cells of different compositions, r²SCAN's search went on with more starts at every O and about 70% more hops, but within its limits on which minima it pairs. That moved the barrier by at most 0.04 eV (3%), and D at 300 °C by at most 0.4 of a decade. An anneal by a learned potential, of 32 ps at up to 900 K, then led to a deeper site in two, by 0.12 and 0.18 eV (9 and 15% of the barrier, and about a decade in D), or in all six, by up to 0.5, if changes that span the cell count. In 14 cells the lowest site and the two weightiest saddles were converged again in a cell eight times as large, in r²SCAN at the lower cutoff and with no new search. The heights of 27 saddles moved by 0.12 eV (root mean square; 9% of the mean barrier), and by up to 0.3, while 1 didn't converge. None of those cells was of lowered density. Some of a site's depth in a hybrid may be a gain of the film's that r²SCAN lacks. The remaining tests were of single hops in such films. At the full cutoff and with opposite finite differences, 12 hops' r²SCAN prefactors moved by 0.08 of a decade (root mean square; 20%), but the harmonic approximation itself wasn't tested. At the same structures, 31 r²SCAN barriers differed in VASP by 0.05 eV (root mean square; 6%). Against the RPA at the same structures, 36 barriers of defects with H were on average 12% lower in r²SCAN, and 7 to 8% in HSE06 and DD-PBE0, while HISS's scattered by 12%. For 24 of bare vacancies, the root mean square difference was 5% in HSE06 and DD-PBE0, 10% in r²SCAN and 14% in HISS.", "lab_check": "For H⁺ in crystalline In₂O₃, HSE06's diffusivity at 450 °C was 6 times the measured one, within our bar of 30 times, but its activation energy was 44% (0.21 eV) too high, which misses our bar of 25%. In amorphous InGaZnO₄, HSE06's diffusivity (a geometric mean of eight cells) was off from four measured ones by a factor of 12 (from the logarithms' root mean square), within the bar of 30, being about 12 times too low at 100 °C and 19 times too high at 400. Its activation energy was 54% (0.44 eV) over the slope through those four, which misses the bar of 25%, and the other methods' were 46 to 68% over. The search was widened after the first comparison, in which HSE06 had a factor of 14 and 61%. The four are from one study, by way of a later paper's figure, of films rich in H whose ratio we took to be 1:1:1, and don't lie on one line: deuterium's slope up to 200 °C is 0.89 eV, and H's from 300 °C is 1.29. In crystalline ZnO, where we set no bar as measured slopes disagree, HSE06's diffusivity at 300 °C was about 85 times two measured ones, which traps may lower. Models of films' anneals and transistors' drift that were built on like calculations have missed their tests against measurements.", "cell": {"name": "cell 1", "atoms": "In24 Ga24 Zn24 O96", "side_Å": 13.43, "film's_density_g/cm³": 5.24, "defects_per_cm³": "4e+20"}, "search": "433 relaxations and 460 tried hops (10 of them in the last stage) gave 370 minima and 380 saddles that were kept. Of those, 5 sites and 14 tops were converged at 540 eV and kept, which in r²SCAN at 300 °C have 100% of the defect's time and 87% of the resistance. The main ones are given.", "lowest_sites": [{"site": "O 89 (In2Zn2)", "hydrogen": [{"nearest_O_Å": 0.988, "next_O_Å": 1.75, "between_those_O_Å": 2.7, "nearest_O's_metals": "Zn at 2.00 Å (4 O), Zn at 2.06 Å (4 O), Zn at 2.11 Å (4 O)", "Bader_charge_e": 0.61}], "film's_change": {"furthest_move": "In by 1.43 Å", "move_over_0.5_Å": "2 In, 6 O, 1 Ga and 2 Zn", "bonds_broken": "3 In–O and 1 Zn–O", "bonds_made": "4 In–O and 2 Zn–O"}, "over_the_lowest_eV": {"r²SCAN": 0.0, "HSE06": 0.14, "DD-PBE0": 0.31, "HISS": 0.55, "HSE06, relaxed": 0.15}, "share_of_the_defect's_time_in_r²SCAN": {"100 °C": "99%", "400 °C": "87%"}}, {"site": "O 140 (In2Ga)", "hydrogen": [{"nearest_O_Å": 0.987, "next_O_Å": 1.82, "between_those_O_Å": 2.77, "nearest_O's_metals": "In at 2.14 Å (5 O), In at 2.16 Å (5 O)", "Bader_charge_e": 0.61}], "film's_change": {"furthest_move": "Ga by 1.03 Å", "move_over_0.5_Å": "1 Ga, 1 Zn and 1 O", "bonds_broken": "1 Ga–O and 1 Zn–O", "bonds_made": "2 Ga–O and 1 Zn–O"}, "over_the_lowest_eV": {"r²SCAN": 0.09, "HSE06": 0.08, "DD-PBE0": 0.11, "HISS": 0.14, "HSE06, relaxed": 0.1}, "share_of_the_defect's_time_in_r²SCAN": {"100 °C": "0%", "400 °C": "1%"}}, {"site": "O 107 (In2Ga)", "hydrogen": [{"nearest_O_Å": 0.967, "next_O_Å": 2.23, "between_those_O_Å": 2.86, "nearest_O's_metals": "Ga at 1.94 Å (5 O), In at 2.31 Å (6 O)", "Bader_charge_e": 0.59}], "film's_change": {"furthest_move": "In by 1.27 Å", "move_over_0.5_Å": "2 In, 10 O and 2 Zn", "bonds_broken": "5 In–O, 1 Ga–O and 2 Zn–O", "bonds_made": "2 In–O, 1 Ga–O and 2 Zn–O"}, "over_the_lowest_eV": {"r²SCAN": 0.1, "HSE06": 0.0, "DD-PBE0": 0.0, "HISS": 0.0, "HSE06, relaxed": 0.0}, "share_of_the_defect's_time_in_r²SCAN": {"100 °C": "0%", "400 °C": "2%"}, "notes": ["This site came from another search of the cell, and was added once this one had ended. No hop from it or form at −1 about it was tried here, so the long-range barrier and D hold only once it's in equilibrium with the other sites. The lowest way out of it that a search at a single site found was 0.82 eV high in r²SCAN."]}], "lowest_way_across_in_r²SCAN": {"steps": 17, "sites": "O 94 (Ga2Zn), O 157 (InGaZn), O 155 (In2Zn), O 83 (GaZn2), O 128 (GaZn2), O 98 (Ga2Zn), O 94 (Ga2Zn)"}, "limiting_steps": [{"step": "the proton moves to another O", "top": "a saddle", "sites": ["InGa2", "InGaZn"], "H_moves_Å": 1.56, "film's_change": {"furthest_move": "Zn by 0.37 Å", "bonds_broken": "1 Zn–O"}, "hydrogen": [{"nearest_O_Å": 1.239, "next_O_Å": 1.27, "between_those_O_Å": 2.5, "nearest_O's_metals": "Ga at 1.87 Å (4 O), In at 2.16 Å (5 O)", "Bader_charge_e": 0.6}], "atoms_within_3.5_Å_of_the_moving_H_xyz": "H 0.00 0.00 0.00; O -1.04 -0.66 0.18; O 0.91 0.83 -0.32; Ga -2.05 0.91 0.28; Ga 2.26 0.30 0.92; O -1.15 2.07 -0.94; In -0.03 0.96 -2.51; O 1.26 0.43 2.44; Ga 0.61 2.85 -0.27; O 2.69 -1.25 0.05; In -1.50 -2.14 1.67; O -2.03 1.30 2.06; Zn 2.37 -1.24 -1.79; O -1.44 -0.68 -2.81; Zn -1.32 -2.43 -2.10; O 1.52 -0.27 -3.12", "imaginary_wavenumber_cm⁻¹": 1164, "over_the_lowest_site_eV": {"r²SCAN": 1.32, "HSE06": 1.35, "DD-PBE0": 1.43, "HISS": 1.51, "HSE06, relaxed": 1.37}, "prefactor_from_r²SCAN's_lowest_site_THz": {"100 °C": 150.0, "200 °C": 75.0, "300 °C": 51.0, "400 °C": 39.0}, "share_of_the_network's_resistance_in_r²SCAN": {"100 °C": "46%", "400 °C": "18%"}}, {"step": "the proton moves to another O", "top": "a saddle", "sites": ["InGaZn", "In2Zn"], "H_moves_Å": 1.61, "film's_change": {"furthest_move": "Zn by 0.75 Å", "move_over_0.5_Å": "1 Zn, 2 O and 1 Ga", "bonds_broken": "1 In–O", "bonds_made": "1 Zn–O"}, "hydrogen": [{"nearest_O_Å": 1.157, "next_O_Å": 1.3, "between_those_O_Å": 2.45, "nearest_O's_metals": "Zn at 1.93 Å (3 O), In at 2.23 Å (5 O), In at 2.49 Å (6 O)", "Bader_charge_e": 0.61}], "atoms_within_3.5_Å_of_the_moving_H_xyz": "H 0.00 0.00 0.00; O 0.21 -0.02 -1.14; O -0.12 -0.12 1.29; Zn 0.29 -1.93 -0.80; Ga -0.48 1.65 1.66; In 1.79 1.90 -0.99; O 0.44 2.75 0.46; Zn -2.87 0.90 -0.55; O -2.13 2.04 0.85; In -0.69 0.72 -3.03; O -1.50 -2.74 -0.88; In 0.03 -1.42 2.95", "imaginary_wavenumber_cm⁻¹": 649, "over_the_lowest_site_eV": {"r²SCAN": 1.24, "HSE06": 1.25, "DD-PBE0": 1.3, "HISS": 1.36, "HSE06, relaxed": 1.27}, "prefactor_from_r²SCAN's_lowest_site_THz": {"100 °C": 19.0, "200 °C": 14.0, "300 °C": 11.0, "400 °C": 9.3}, "share_of_the_network's_resistance_in_r²SCAN": {"100 °C": "29%", "400 °C": "18%"}}, {"step": "the proton moves to another O", "top": "a saddle", "sites": ["Ga2Zn", "Ga2Zn"], "H_moves_Å": 1.97, "film's_change": {"furthest_move": "Zn by 1.01 Å", "move_over_0.5_Å": "1 Zn, 1 Ga and 1 O", "bonds_broken": "1 Ga–O and 2 Zn–O"}, "hydrogen": [{"nearest_O_Å": 1.204, "next_O_Å": 1.31, "between_those_O_Å": 2.49, "nearest_O's_metals": "Ga at 1.95 Å (4 O), Ga at 1.99 Å (5 O), Zn at 2.00 Å (3 O)", "Bader_charge_e": 0.63}], "atoms_within_3.5_Å_of_the_moving_H_xyz": "H 0.00 0.00 0.00; O -0.37 -0.28 1.11; O 0.24 0.57 -1.15; Zn -0.80 1.67 1.23; Ga -2.10 -1.19 1.12; Ga 1.12 -0.83 2.30; O 2.12 0.61 1.57; Ga -1.22 1.41 -2.00; O -1.95 1.95 -0.22; Ga 1.92 0.62 -1.93; O 1.94 -2.15 1.00; O 2.83 -0.67 -1.01; O -3.16 -0.41 -0.14; O -1.63 -2.77 0.39; In 1.94 -2.59 -1.03", "imaginary_wavenumber_cm⁻¹": 1028, "over_the_lowest_site_eV": {"r²SCAN": 1.29, "HSE06": 1.27, "DD-PBE0": 1.31, "HISS": 1.33, "HSE06, relaxed": 1.3}, "prefactor_from_r²SCAN's_lowest_site_THz": {"100 °C": 27.0, "200 °C": 17.0, "300 °C": 13.0, "400 °C": 11.0}, "share_of_the_network's_resistance_in_r²SCAN": {"100 °C": "3%", "400 °C": "10%"}, "sets_the_barrier_in": ["r²SCAN", "HSE06, relaxed"]}, {"step": "the film rearranges about the defect", "top": "a saddle", "sites": ["GaZn2"], "H_moves_Å": 2.08, "film's_change": {"furthest_move": "Zn by 2.33 Å", "move_over_0.5_Å": "1 Zn, 1 In and 3 O", "bonds_broken": "1 In–O and 2 Zn–O", "bonds_made": "1 In–O and 2 Zn–O"}, "hydrogen": [{"nearest_O_Å": 0.968, "next_O_Å": 2.5, "between_those_O_Å": 3.45, "nearest_O's_metals": "Ga at 1.91 Å (4 O), Zn at 1.95 Å (4 O)", "Bader_charge_e": 0.57}], "atoms_within_3.5_Å_of_the_moving_H_xyz": "H 0.00 0.00 0.00; O -0.67 -0.24 0.66; Ga -1.12 1.42 1.48; Zn -0.02 -1.61 1.89; O 1.42 0.16 -2.06; O -0.60 -2.19 -1.60; Zn -1.68 -0.85 -2.09; Ga 1.11 -1.69 -2.04; O 0.50 2.17 1.84; O -2.06 2.18 0.10; In 3.01 0.07 -0.70; O 2.45 -1.97 -0.82; O 2.96 0.45 1.35; O 1.80 -2.22 1.99", "imaginary_wavenumber_cm⁻¹": 101, "over_the_lowest_site_eV": {"r²SCAN": 1.29, "HSE06": 1.27, "DD-PBE0": 1.34, "HISS": 1.41, "HSE06, relaxed": 1.28}, "prefactor_from_r²SCAN's_lowest_site_THz": {"100 °C": 2.9, "200 °C": 4.8, "300 °C": 6.5, "400 °C": 7.8}, "share_of_the_network's_resistance_in_r²SCAN": {"100 °C": "5%", "400 °C": "5%"}, "sets_the_barrier_in": ["HSE06", "DD-PBE0", "HISS"]}], "long-range_barrier_eV": {"r²SCAN": 1.29, "HSE06": 1.27, "DD-PBE0": 1.34, "HISS": 1.41, "HSE06, relaxed": 1.29}, "its_range_across_methods": {"eV": 0.14, "percent_of_their_mean": 10}, "that_barrier_plus_the_lowest_site's_formation_energy_eV": {"r²SCAN": 0.21, "HSE06": 0.42, "DD-PBE0": 0.97, "HISS": 0.86, "HSE06, relaxed": 0.46}, "level_(+1/−1)_between_the_lowest_forms,_with_H⁻_alone_at_−1,_from_the_conduction_edge_eV": {"r²SCAN": 0.63, "HSE06": 0.4, "DD-PBE0": -0.09, "HISS": 0.07, "HSE06, relaxed": 0.39}, "that_level_with_the_lower_of_H⁻_and_a_hydroxyl_beside_two_trapped_electrons_eV": {"r²SCAN": 0.33, "HSE06": 0.05, "DD-PBE0": -0.43, "HISS": -0.25, "HSE06, relaxed": -0.07}, "methods_agree_on_that_one's_sign": false, "diffusivity": {"100 °C": {"log10_of_D_in_cm²/s": {"r²SCAN": -18.0, "HSE06": -17.1, "DD-PBE0": -17.9, "HISS": -18.9, "HSE06, relaxed": -17.3}, "range_in_decades": 1.8, "log10_of_D_at_the_edge": {"r²SCAN": -18.0, "HSE06": -17.1, "DD-PBE0": -29.4, "HISS": -25.4, "HSE06, relaxed": -19.0}, "proton's_over_deuteron's_in_r²SCAN": 4.1}, "200 °C": {"log10_of_D_in_cm²/s": {"r²SCAN": -14.6, "HSE06": -13.8, "DD-PBE0": -14.3, "HISS": -15.1, "HSE06, relaxed": -14.0}, "range_in_decades": 1.3, "log10_of_D_at_the_edge": {"r²SCAN": -14.6, "HSE06": -13.8, "DD-PBE0": -23.3, "HISS": -20.2, "HSE06, relaxed": -15.2}, "proton's_over_deuteron's_in_r²SCAN": 2.8}, "300 °C": {"log10_of_D_in_cm²/s": {"r²SCAN": -12.3, "DD-PBE0": -12.0, "HSE06, relaxed": -11.8}, "range_in_decades": 1.0, "log10_of_D_at_the_edge": {"r²SCAN": -12.3}, "proton's_over_deuteron's_in_r²SCAN": 2.2}, "400 °C": {"log10_of_D_in_cm²/s": {"r²SCAN": -10.7, "HSE06": -10.2, "DD-PBE0": -10.4, "HISS": -11.0, "HSE06, relaxed": -10.3}, "range_in_decades": 0.8, "log10_of_D_at_the_edge": {"r²SCAN": -10.7, "HSE06": -10.2, "DD-PBE0": -16.6, "HISS": -14.4, "HSE06, relaxed": -11.0}, "proton's_over_deuteron's_in_r²SCAN": 1.9}}, "Arrhenius_fit_of_D": {"activation_energy_eV": {"r²SCAN": 1.21, "HSE06": 1.14, "DD-PBE0": 1.24, "HISS": 1.32, "HSE06, relaxed": 1.16}, "log10_of_D0_in_cm²/s": {"r²SCAN": -1.7, "HSE06": -1.6, "DD-PBE0": -1.2, "HISS": -1.1, "HSE06, relaxed": -1.6}}, "notes": ["The defect was undone at 55 minima of charge +1, and the film gained under 0.05 eV at each, in r²SCAN."], "run_times": ["rough r²SCAN relaxations of a search, in our DFT code, 39 runs (168 atoms): 8 to 18 s each on one H200.", "rough r²SCAN searches for saddles, from guesses or nudged elastic bands, with their descents, in our DFT code, 113 runs (169 atoms): 26 to 145 s each on one H200.", "rough r²SCAN searches for saddles, from guesses or nudged elastic bands, with their descents, in our DFT code, 37 runs (169 atoms): 39 to 122 s each on one H100.", "rough r²SCAN relaxations of a search, in our DFT code, 19 runs (168 atoms): 8 to 15 s each on one H100.", "rough r²SCAN searches for saddles, from guesses or nudged elastic bands, with their descents, in our DFT code, 10 runs (169 atoms): 172 to 1,198 s each on 8 vCPUs (AMD EPYC, Intel Xeon).", "rough r²SCAN relaxations of a search, in our DFT code, 3 runs (168 atoms): 36 to 63 s each on 8 vCPUs (AMD EPYC, Intel Xeon).", "r²SCAN relaxation and single point, in our DFT code, 3 runs (169 atoms): 13 to 16 s each on one H200.", "single points in HSE06, DD-PBE0, HISS, with the search for lower states, in our DFT code, 11 runs (168 to 169 atoms): 41 to 70 s each on one H100.", "HSE06 relaxation and single point, in our DFT code, 4 runs (169 atoms): 24 to 30 s each on one H200.", "the whole cell's rough r²SCAN force constants, by finite differences, in our DFT code, 9 runs (169 atoms): 120 to 265 s each on one H200.", "the whole cell's rough r²SCAN force constants, by finite differences, in our DFT code, 10 runs (169 atoms): 135 to 206 s each on one H100.", "r²SCAN relaxation and single point, in our DFT code, 4 runs (168 to 169 atoms): 14 to 19 s each on one H100.", "single points in HSE06, DD-PBE0, HISS, with the search for lower states, in our DFT code, 10 runs (169 atoms): 39 to 78 s each on one H200.", "r²SCAN saddle search and single point, in our DFT code, 8 runs (169 atoms): 14 to 20 s each on one H200.", "HSE06 saddle search and single point, in our DFT code, 7 runs (169 atoms): 37 to 47 s each on one H200.", "HSE06 saddle search and single point, in our DFT code, 7 runs (169 atoms): 36 to 45 s each on one H100.", "r²SCAN saddle search and single point, in our DFT code, 2 runs (169 atoms): 15 to 17 s each on one H100.", "the molecule H₂ in each method, in our DFT code (2 atoms): 47 s on one H200.", "r²SCAN saddle search and single point, in our DFT code, 4 runs (169 atoms): 219 to 398 s each on 8 vCPUs (AMD EPYC, Intel Xeon).", "HSE06 relaxation and single point, in our DFT code (169 atoms): 24 s on one H100."]}